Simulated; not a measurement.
{"fragment": "Ni(tmeda)Cl2", "formula": "NiC6H16N2Cl2", "covered_by": "I*, 6 in the cell, or 3.9 a nm²", "abbreviations": {"tmeda": "tetramethylethylenediamine, C6H16N2"}, "face": "NiSi(111)", "about": "Part of a network of reactions for the thermal atomic layer deposition of NiSi on itself. The slab was cut from the crystal at rev-vdW-DF2's lattice (a = 5.156, b = 3.364, c = 5.600 Å), and is 8.2 Å thick, with its lowest 57% of atoms held and Ni and Si outermost. In rev-vdW-DF2 it had the lowest surface energy, by only 1 to 3%, of 39 endings of 9 low-index faces that aren't polar, each in its smallest cell, at chemical potentials midway between those of the film's equilibria with its two neighbouring solids. In rev-vdW-DF2's tests of this slab with Cl, CO and an adatom, a finer k-mesh than the energies' moved an energy of adsorption by up to 0.01 eV (0.8%), a wider cell (where the site was the same) by 0.009 eV (0.7%), and more held layers by 0.03 eV (2.3%), where the percentages are of those energies' mean size.", "method": "Plane-wave PAW DFT in our DFT code. rev-vdW-DF2 made the structures and vibrations, from starts that learned potentials proposed, and r²SCAN+rVV10, optB88-vdW and RPBE are single points on those structures. optB88-vdW is close kin to rev-vdW-DF2, so their agreement shows little. RPBE has no dispersion, so it binds large fragments too weakly, to the slab and to each other. A star marks what is adsorbed. Energies are electronic, with no zero-point energy unless they say so. PET-MAD ran with D3 dispersion. The slab is Ni56Si64, with its lowest 68 atoms held, in a cell of 1.54 nm² by 27.5 Å, with a dipole correction. Its k-mesh is 2×2 shifted for structures and 3×3 shifted for energies, which are extrapolated from a Gaussian smearing of 0.2 eV. Each energy had a search for lower electronic states. rev-vdW-DF2's also tested for a magnet, and the other methods have spin only where it found one. In a bond or a structure the slab's atoms are marked (s) and the layer's (l), and z is from the slab's highest atom under the layer alone. Atoms count as bonded within 1.22 times the sum of their covalent radii plus 0.1 Å, and hollows of different stacking aren't told apart. Wavenumbers are with the slab held still, so by the reduced mass the stretch of a bond to one of its atoms is too low, by up to about half where that atom is much the lighter. The layer is held still too, so the stretch of a heavy atom's bond to one of its light atoms can be several times too low. The layer's copies are spectators, and whatever the equation names is added to them. Every structure has that same count, which stay whole on the slab but are arranged anew, and its energy is taken against the layer alone, as its own search arranged it, which needn't be the lowest way. What is added can squeeze the spectators into the rest of a small cell, which can cost more than on a wide face at this coverage. Only a metal atom that is added, bare or in a complex, may bond to spectators, and not if one of its ligands is their like. Any other bond to one counts as another species, and so as another step. Whether such a layer would form, or last at a process's temperature, isn't tested here.", "the_layer_alone_in_rev-vdW-DF2": {"copies_by_their_bonds": {"I to 1 Si": 4, "I to 1 Ni and 1 Si": 2}}, "known_errors": ["Against 9 binding energies of H, O and small molecules on Ru, Rh and Ir, derived from measurements, the mean absolute error was 0.33 eV (29% of the mean size) in rev-vdW-DF2, 0.49 (43%) in r²SCAN+rVV10, 0.33 (29%) in optB88-vdW and 0.29 (25%) in RPBE. In rev-vdW-DF2, all of them were too strong. RPBE's error is mostly that of NH₃ and two alkanes, which it binds too weakly or not at all. In rev-vdW-DF2, 7 differences between them of over 0.2 eV (0.61 on average) were 25% off, and 100% had the right sign. So rev-vdW-DF2 missed our pass mark (0.2 eV and 25%, with differences under 50% off and 85% right in sign). Trends between faces are barely tested. No measured case had a halogen, a precursor or a large ligand, or was on Mo or a compound.", "In all 26 whole reactions that were checked against tabulated enthalpies (of metal halides, carbonyls and RuO₄), all four methods put the way from the gaseous precursor to the film too far uphill, by a mean 1.6 to 1.9 eV a molecule (47% to 57% of the mean size). Their spread doesn't show this error, and how it's shared among the steps is unknown.", "That check is of clean faces. Among spectators only two values were checked, water's binding among O on Ru and CO's barrier to burning among O on Rh (with 0.44 of a layer, against the measured 0.5), and the mean absolute error was 0.18 eV (20% of the mean size) in rev-vdW-DF2, 0.33 (37%) in r²SCAN+rVV10, 0.18 (21%) in optB88-vdW and 0.27 (30%) in RPBE. These are too few for a pass.", "A lower arrangement may exist. A fragment that is no step's reactant has seldom had such a start.", "Of 161 random states and tops on covered faces, a search twice as long from another seed found one lower by over 0.1 eV for 29 (18%), by 1.12 eV at most, and only a higher one for 25. It found one for 1 of the 2 that had none.", "In 14 random cases with no spin in the narrower cells, VASP's r²SCAN+rVV10 gave the saddles' heights over their two ends within 0.008 eV of this program's on average (1.0% of their mean size), and 0.04 eV at worst."], "search": "The learned potential PET-MAD relaxed 56 starts, and then 32 changes to the lowest. The starts brought the free molecule down onto the layer or into a hole in it, or took its poses from the clean face, so a lower form may lie behind a barrier. Some were set aside, as it broke up (2 starts). Another learned potential relaxed the lowest again. DFT relaxed 5 of the proposed structures.", "reaction": "Ni(tmeda)Cl2(g) → Ni(tmeda)Cl2*", "its_energy_eV": {"covered": {"rev-vdW-DF2": -1.57, "r²SCAN+rVV10": -1.36, "optB88-vdW": -1.81, "RPBE": 0.45, "range": "2.26 eV, 174% of their mean size (0.45 eV without RPBE)", "signs": "differ, but only by RPBE's"}, "clean": {"rev-vdW-DF2": -2.21, "r²SCAN+rVV10": -2.18, "optB88-vdW": -2.35, "RPBE": -0.49}}, "rise_from_the_clean_face_eV": {"rev-vdW-DF2": 0.64, "r²SCAN+rVV10": 0.81, "optB88-vdW": 0.54, "RPBE": 0.95, "range": "0.41 eV, 56% of their mean size (0.27 eV without RPBE)", "signs": "agree"}, "in_rev-vdW-DF2": {"bonded": "Cl to 1 Si (×2)", "bonded_on_the_clean_face": "Ni to 1 Si; Cl to 1 Si (×2)", "bonds_to_the_slab_Å": {"Cl26–Si(s)": [2.16], "Cl27–Si(s)": [2.25]}, "own_bonds_Å": {"Ni1–N6": 2.12, "C2–N6": 1.48, "N6–C7": 1.48, "N6–C11": 1.48, "C11–C14": 1.51, "Ni1–N17": 2.05, "C14–N17": 1.48, "N17–C18": 1.48, "N17–C22": 1.48, "Ni1–Cl26": 2.29, "Ni1–Cl27": 2.34}, "bader_charge_e": -0.56, "bader_charges_e": {"Ni1": 0.64, "C2": 0.28, "N6": -0.94, "C7": 0.3, "C11": 0.31, "C14": 0.3, "N17": -0.94, "C18": 0.29, "C22": 0.28, "Cl26": -0.71, "Cl27": -0.69}, "work_function_eV": {"the_layer_alone": 4.93, "with_it": 3.66}, "moment_of_the_cell_μB": 1.06, "to_the_nearest_spectators_Å": ["H3–I(l) 2.90", "H23–I(l) 3.17", "H5–I(l) 3.56"], "structure_Å": "Ni1 0.00 0.00 3.10; C2 2.75 -0.40 4.21; H3 2.68 -1.39 3.74; H4 3.46 -0.46 5.06; H5 3.15 0.30 3.46; N6 1.42 0.06 4.67; C7 1.56 1.41 5.24; H8 2.02 2.09 4.51; H9 0.57 1.80 5.52; H10 2.21 1.39 6.14; C11 0.88 -0.86 5.69; H12 1.67 -1.18 6.39; H13 0.13 -0.31 6.27; C14 0.24 -2.06 5.02; H15 -0.19 -2.75 5.77; H16 0.99 -2.63 4.44; N17 -0.81 -1.62 4.06; C18 -2.04 -1.23 4.79; H19 -2.81 -0.95 4.07; H20 -2.41 -2.08 5.40; H21 -1.85 -0.37 5.44; C22 -1.14 -2.74 3.15; H23 -1.87 -2.39 2.40; H24 -1.57 -3.59 3.71; H25 -0.23 -3.07 2.64; Cl26 1.26 1.57 2.01; Cl27 -1.99 0.63 2.04; Si(s) 1.49 1.19 -0.10; Si(s) -1.78 0.38 -0.18; I(l) 2.80 -3.98 2.43; I(l) -5.03 -2.53 2.26; I(l) 6.31 1.13 2.05"}, "notes": ["Each method takes the free molecule at its own lowest spin, with 0 unpaired electrons in rev-vdW-DF2, but 2 in r²SCAN+rVV10 and 2 in RPBE. On the surface they all began from rev-vdW-DF2's spin, so one that favours another may bind it too weakly, by up to several tenths of an eV.", "Ni(tmeda)Cl2* is bound differently on the clean face (Ni to 1 Si; Cl to 1 Si (×2)), so the two faces' values are of unlike states."], "doubts": ["Some of these results are doubtful; see the notes after them."], "notes_on_the_results": {"doubts": ["On PET-MAD 17 of 112 starts of Ni(tmeda)Cl2* on the clean face broke up, so it may split as it lands. Its state is only the lowest that stayed whole."]}, "run_times": ["a search for a fragment's layers with the learned potential PET-MAD (136 atoms): 3,030 s on 16 vCPUs (AMD EPYC).", "anneals by molecular dynamics, and relaxations with a learned potential, and not DFT (126 atoms): 107 s on one shared H100.", "relaxations with a learned potential, and not DFT, 2 runs (126 to 153 atoms): 1 to 2 s each on one shared H100.", "rev-vdW-DF2 relaxation of a slab in our DFT code, 9 runs (126 to 153 atoms): 106 to 2,753 s each on 16 vCPUs (AMD EPYC, Intel Xeon).", "rev-vdW-DF2 single point on a slab in our DFT code, with a search for lower electronic states, 3 runs (126 atoms): 160 to 1,051 s each on 16 vCPUs (AMD EPYC, Intel Xeon).", "a search for a fragment's poses with the learned potential PET-MAD (147 atoms): 1,884 s on 16 vCPUs (AMD EPYC).", "a search for a fragment's poses among spectators with the learned potential PET-MAD (153 atoms): 857 s on 16 vCPUs (Intel Xeon).", "r²SCAN+rVV10 single point on a slab in our DFT code, with a search for lower electronic states (126 atoms): 626 s on 16 vCPUs (Intel Xeon).", "optB88-vdW single point on a slab in our DFT code, with a search for lower electronic states (126 atoms): 107 s on 16 vCPUs (AMD EPYC).", "RPBE single point on a slab in our DFT code, with a search for lower electronic states (126 atoms): 102 s on 16 vCPUs (Intel Xeon).", "rev-vdW-DF2 single point on a slab in our DFT code, with a search for lower electronic states, 2 runs (153 atoms): 316 to 318 s each on 32 vCPUs (AMD EPYC).", "rev-vdW-DF2 force constants of an adsorbate by finite differences in our DFT code, 5 runs (153 atoms): 1,802 to 6,536 s each on 16 vCPUs (AMD EPYC, Intel Xeon).", "r²SCAN+rVV10 single point on a slab in our DFT code, with a search for lower electronic states (153 atoms): 380 s on 32 vCPUs (AMD EPYC).", "optB88-vdW single point on a slab in our DFT code, with a search for lower electronic states (153 atoms): 270 s on 32 vCPUs (AMD EPYC).", "RPBE single point on a slab in our DFT code, with a search for lower electronic states (153 atoms): 229 s on 32 vCPUs (AMD EPYC)."]}